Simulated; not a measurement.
{"formula": "RhCu", "space_group": "Pmmn", "property": "plasma frequency and Fermi velocity", "method": {"name": "r²SCAN", "program": "The DFT code and BoltzTraP2 26.3.1", "known_error": "In our tests on 28 metals, its plasma frequencies missed the measured ones by 13% in the median and were mostly too high, most of all in the magnets Fe and FeSn, at 1.7 and 2.6 times the measured."}, "notes": ["BoltzTraP2 interpolated the bands from 1560 irreducible k-points. The sums over the Fermi surface are at 300 K, without spin–orbit coupling. The plasma frequency is Drude's, unscreened. All electrons are taken to have one mean free path λ, which isn't calculated. Correlations that make electrons heavier are left out."], "caution": "The crystal's structure or ground state is in some doubt; see the notes after the results.", "values": {"plasma_frequency_eV": 5.08, "rms_fermi_velocity_1e5_m_per_s": 3.47, "resistivity_times_mean_free_path_1e-16_ohm_m2": 7.39, "lowest_plasma_frequency_eV": 4.27, "highest_plasma_frequency_eV": 6.04, "resistivity_times_mean_free_path_along_best_axis_1e-16_ohm_m2": 5.96, "resistivity_times_mean_free_path_along_worst_axis_1e-16_ohm_m2": 10.6}, "structure": {"origin_choice": 2, "cell": {"a": 2.647, "b": 4.311, "c": 4.497}, "sites": [["Rh", "2a", 0.25, 0.25, 0.0755], ["Cu", "2b", 0.25, 0.75, 0.4271]], "relaxed_in": "r²SCAN", "starting_structure": "a calculated one from the Alexandria database"}, "ground_state": {"method": "r²SCAN", "program": "dft", "energy_above_hull_meV_per_atom": 62, "magnetic_order": "none"}, "notes_on_the_results": {"notes": ["The plasma frequency is 6.04 eV along a, 4.78 along b and 4.27 along c, with a root mean square of 5.08. On their own k-mesh, these sums have 1.05 states per eV and atom at the Fermi level.", "The resistivity times λ is 5.96 × 10⁻¹⁶ Ω m² along a, 6.96 along b and 10.6 along c, with a harmonic mean of 7.39.", "The remaining notes are on the crystal's structure and ground state.", "Another structure of this formula, one from Alexandria in space group P4/nmm, lies 27 meV per atom below the crystal."]}, "run_times": {"this_property": ["r²SCAN single point with band energies, 4 runs (4 atoms, 840 k-points): from 8 s (bands at 246 k-points) to 16 s (bands at 320 k-points) on 4 vCPUs (Intel Xeon), summing to 45 s.", "r²SCAN single point with band energies (4 atoms, 840 k-points, bands at 1,560 k-points): 6 s on 16 vCPUs (Intel Xeon).", "BoltzTraP2, band interpolation and Boltzmann transport, 3 runs (4 atoms, 6 bands): from 9 s (246 irreducible k-points) to 18 s (1,560 irreducible k-points) on 4 vCPUs (Intel Xeon), summing to 38 s.", "Together these used 7.1 vCPU-minutes."]}}